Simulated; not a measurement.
{"material": "amorphous Ta₀.₉Nb₀.₁O₂.₅ on Si", "family": "amorphous insulators on silicon, germanium and other cubic channels", "design": {"channel": "Si", "host": "Ta", "guest": "Nb", "share": 0.1, "nitrogen": 0}, "what": "one periodic stack of amorphous Ta₀.₉Nb₀.₁O₂.₅ and Si(001), with two interfaces", "formula": "Nb3Ta27O91Si88", "method": "A stack is periodic, with two abrupt interfaces on Si(001), and has no native oxide, interlayer, hydrogen or fixed charge. The insulator has just enough extra anions to take the electrons of the faces' cut bonds. The insulator was melted and quenched between the faces by the learned potential PET-MAD, with every mass set to 25 u, under restraints that keep the channel whole, its back bonds free of anions, the anions apart and the film unpolarised. Then r²SCAN relaxed it for up to about eight steps at one k-point, with the channel's inner planes held, and lined up the two sides by the potentials at their atoms. The insulator's edges are medians over 6 cells of the glass alone, which PET-MAD quenched and r²SCAN relaxed. They are from PBE0 with 1/ε∞ of exact exchange, in one snapshot of PET-MAD's zero-point and 300 K vibrations. The channel's edges are HSE06's at r²SCAN's lattice, with the valence edge raised as spin–orbit coupling raises r²SCAN's. The code is our DFT code, but for the channel's lattice and spin–orbit shift and the glass's ε∞, which are VASP's.", "check_against_measurements": {"summary": "This method failed its check, against internal photoemission from one group on 12 channels and photoemission from seven groups on silicon. Between channels, a change in the insulator's conduction edge over the channel's valence edge was 0.68 eV off (root mean square), where 0.5 was allowed and predicting no change gives 0.70. A change of insulator was 0.69 eV off for electrons, against 0.64, and 0.87 for holes, against 0.92. Without silica, both were about twice as far off as predicting no change. Against internal photoemission, the conduction edges of insulators other than silica lay 0.5 eV too low on silicon, on average, and 0.5 eV too high on germanium. Barriers for holes were 0.7 eV too high on average, and Al₂O₃'s and HfO₂'s on silicon 0.9 to 2.3 eV too high. Nine of the alloy channels weren't compared, SiGe among them. The channel's gap, which the barrier for electrons subtracts, is unchecked, as are the density, the permittivity and the bonds.", "properties": {}}, "caveats": ["The potential feels no long-range field, and it sets where the ions near the interface end up, and so the interface's dipole. Melting eight pairs again in r²SCAN moved their mean barriers by up to 0.7 eV, and the standard errors leave that out.", "A stack has a gap if r²SCAN gives it over 0.3 eV at its one k-point. The others are averaged in, and the mean is unsound if they are the majority.", "By our own rule, a cell is partly crystallised if its cations' strongest Bragg peak is over half a perfect crystal's. Glassy ones have 0.15 to 0.4 of it, and some lie between.", "The hybrid's gaps of these glasses can miss those of real films by about 2 eV either way. Silica's is 9.9 eV against a measured 8.9 (Afanas'ev and Stesmans, 2000)."], "against_photoemission": "This very pair wasn't compared. In the check's Ta₂O₅ on Si, the barrier for holes is 0.53 eV above one group's measured value. This design may miss by another amount.", "this_stack": {"electron_barrier_ev": 0.131, "hole_barrier_ev": 4.202, "r2scan_gap_at_one_k_point_ev": 0.568}, "mean_of_all_stacks": {"electron_barrier_ev": 0.449, "hole_barrier_ev": 3.884, "percent_with_a_gap": 70.0}, "partly_crystallised": false, "strongest_bragg_peak_of_the_cations": 0.27, "mean_atom_of_the_channel_faces": {"bonds_to_insulator_anions": 2.125, "bonds_to_insulator_cations": 0.0, "bonds_along_the_face": 0.0, "share_with_under_four_bonds": 0.0}, "largest_force_left_ev_angstrom": 0.138, "quench_ps": 13.8, "structure_from_learned_potential": {"lattice_angstrom": [[10.88, 0.0, 0.0], [0.0, 10.88, 0.0], [0.0, 0.0, 32.129]], "sites_fractional": [["Si", 0.9689, 0.9729, 0.4232], ["Si", 0.2498, 0.2752, 0.419], ["Si", 0.0168, 0.535, 0.4214], ["Si", 0.2337, 0.7309, 0.4212], ["Si", 0.5102, 0.0303, 0.4176], ["Si", 0.7231, 0.2277, 0.4249], ["Si", 0.473, 0.4385, 0.4376], ["Si", 0.763, 0.7656, 0.424], ["Si", 0.1115, 0.3827, 0.3791], ["Si", 0.3688, 0.1378, 0.3778], ["Si", 0.1219, 0.8756, 0.3814], ["Si", 0.3796, 0.6143, 0.3832], ["Si", 0.6167, 0.3757, 0.384], ["Si", 0.8694, 0.1239, 0.3828], ["Si", 0.6162, 0.8719, 0.3824], ["Si", 0.8692, 0.6303, 0.3799], ["Si", 0.9937, 0.2475, 0.3393], ["Si", 0.2477, 0.0005, 0.339], ["Si", 0.9998, 0.751, 0.3379], ["Si", 0.2496, 0.5021, 0.3388], ["Si", 0.5015, 0.2546, 0.3374], ["Si", 0.7458, 0.9973, 0.3396], ["Si", 0.4946, 0.7451, 0.3398], ["Si", 0.7454, 0.498, 0.3403], ["Si", 0.125, 0.125, 0.2963], ["Si", 0.375, 0.375, 0.2963], ["Si", 0.125, 0.625, 0.2963], ["Si", 0.375, 0.875, 0.2963], ["Si", 0.625, 0.125, 0.2963], ["Si", 0.875, 0.375, 0.2963], ["Si", 0.625, 0.625, 0.2963], ["Si", 0.875, 0.875, 0.2963], ["Si", 0.0, 0.0, 0.254], ["Si", 0.25, 0.25, 0.254], ["Si", 0.0, 0.5, 0.254], ["Si", 0.25, 0.75, 0.254], ["Si", 0.5, 0.0, 0.254], ["Si", 0.75, 0.25, 0.254], ["Si", 0.5, 0.5, 0.254], ["Si", 0.75, 0.75, 0.254], ["Si", 0.125, 0.375, 0.2116], ["Si", 0.375, 0.125, 0.2116], ["Si", 0.125, 0.875, 0.2116], ["Si", 0.375, 0.625, 0.2116], ["Si", 0.625, 0.375, 0.2116], ["Si", 0.875, 0.125, 0.2116], ["Si", 0.625, 0.875, 0.2116], ["Si", 0.875, 0.625, 0.2116], ["Si", 0.0, 0.25, 0.1693], ["Si", 0.25, 0.0, 0.1693], ["Si", 0.0, 0.75, 0.1693], ["Si", 0.25, 0.5, 0.1693], ["Si", 0.5, 0.25, 0.1693], ["Si", 0.75, 0.0, 0.1693], ["Si", 0.5, 0.75, 0.1693], ["Si", 0.75, 0.5, 0.1693], ["Si", 0.125, 0.125, 0.127], ["Si", 0.375, 0.375, 0.127], ["Si", 0.125, 0.625, 0.127], ["Si", 0.375, 0.875, 0.127], ["Si", 0.625, 0.125, 0.127], ["Si", 0.875, 0.375, 0.127], ["Si", 0.625, 0.625, 0.127], ["Si", 0.875, 0.875, 0.127], ["Si", 0.0022, 0.9986, 0.0837], ["Si", 0.2545, 0.2459, 0.0827], ["Si", 0.0022, 0.4992, 0.0857], ["Si", 0.2564, 0.7418, 0.0861], ["Si", 0.5044, 0.9993, 0.083], ["Si", 0.7551, 0.2399, 0.0859], ["Si", 0.5025, 0.4973, 0.0851], ["Si", 0.752, 0.7472, 0.083], ["Si", 0.1224, 0.3719, 0.0434], ["Si", 0.3853, 0.1257, 0.0383], ["Si", 0.1305, 0.8649, 0.0456], ["Si", 0.3783, 0.6174, 0.0419], ["Si", 0.6286, 0.3652, 0.0471], ["Si", 0.8737, 0.119, 0.0399], ["Si", 0.6249, 0.8694, 0.0396], ["Si", 0.886, 0.6252, 0.0417], ["Si", 0.9789, 0.2687, 0.0006], ["Si", 0.2795, 0.9623, 0.0062], ["Si", 0.0258, 0.7374, 0.998], ["Si", 0.2259, 0.5166, 0.002], ["Si", 0.527, 0.2463, 0.9958], ["Si", 0.7713, 0.9712, 0.9973], ["Si", 0.4815, 0.7576, 0.9978], ["Si", 0.7755, 0.4696, 0.0086], ["Ta", 0.9198, 0.4627, 0.6169], ["Ta", 0.6954, 0.9799, 0.6556], ["Ta", 0.8634, 0.8354, 0.9294], ["O", 0.2299, 0.1139, 0.7845], ["O", 0.132, 0.8581, 0.8049], ["Ta", 0.3726, 0.8978, 0.5017], ["O", 0.8813, 0.2478, 0.8189], ["O", 0.2029, 0.0072, 0.9659], ["Ta", 0.5707, 0.0227, 0.7677], ["O", 0.9064, 0.8371, 0.8716], ["O", 0.6854, 0.7365, 0.5545], ["O", 0.873, 0.6324, 0.6093], ["O", 0.4293, 0.999, 0.4593], ["O", 0.7631, 0.8311, 0.6399], ["O", 0.5398, 0.6639, 0.782], ["O", 0.1336, 0.7324, 0.8725], ["O", 0.8876, 0.5325, 0.7502], ["O", 0.4739, 0.6102, 0.5533], ["O", 0.1852, 0.6368, 0.5283], ["O", 0.8671, 0.8684, 0.4365], ["O", 0.3793, 0.8643, 0.9877], ["O", 0.1215, 0.6368, 0.4363], ["O", 0.3219, 0.1131, 0.6022], ["O", 0.8465, 0.9552, 0.5736], ["O", 0.2748, 0.4561, 0.9585], ["O", 0.7119, 0.1807, 0.5476], ["O", 0.2048, 0.9955, 0.8813], ["O", 0.2162, 0.2357, 0.5387], ["O", 0.5791, 0.1921, 0.878], ["O", 0.7192, 0.6947, 0.4667], ["O", 0.7335, 0.2826, 0.7364], ["Ta", 0.8477, 0.137, 0.5775], ["Ta", 0.52, 0.749, 0.8306], ["O", 0.6733, 0.4757, 0.5259], ["O", 0.362, 0.7252, 0.8475], ["O", 0.3771, 0.4656, 0.6995], ["Ta", 0.3159, 0.6284, 0.5699], ["Ta", 0.1208, 0.1182, 0.5044], ["O", 0.9346, 0.7326, 0.5354], ["Ta", 0.0597, 0.4562, 0.7601], ["O", 0.814, 0.451, 0.6651], ["Ta", 0.8221, 0.7808, 0.5818], ["O", 0.8241, 0.2094, 0.9058], ["O", 0.2858, 0.3339, 0.6358], ["O", 0.2362, 0.4891, 0.8757], ["Nb", 0.7657, 0.4494, 0.7211], ["O", 0.2906, 0.4542, 0.5664], ["Nb", 0.4361, 0.544, 0.7505], ["O", 0.0722, 0.5607, 0.8076], ["O", 0.7705, 0.6968, 0.9287], ["O", 0.327, 0.815, 0.5666], ["Nb", 0.3254, 0.8521, 0.7055], ["O", 0.9827, 0.4846, 0.5571], ["O", 0.4423, 0.3876, 0.7754], ["Ta", 0.6296, 0.3158, 0.5155], ["Ta", 0.8569, 0.1888, 0.7655], ["Ta", 0.942, 0.1589, 0.868], ["O", 0.9699, 0.3139, 0.7427], ["Ta", 0.1607, 0.119, 0.9248], ["O", 0.1842, 0.2042, 0.4577], ["Ta", 0.2436, 0.4789, 0.6635], ["O", 0.5031, 0.5565, 0.4673], ["O", 0.9664, 0.0658, 0.7441], ["O", 0.8723, 0.3701, 0.9866], ["O", 0.5528, 0.9891, 0.6244], ["O", 0.4708, 0.5088, 0.9015], ["Ta", 0.5983, 0.6437, 0.5069], ["Ta", 0.0746, 0.8934, 0.8623], ["Ta", 0.3516, 0.3899, 0.9112], ["O", 0.0727, 0.4609, 0.6387], ["O", 0.9666, 0.5078, 0.4696], ["Ta", 0.3289, 0.2869, 0.5776], ["O", 0.6156, 0.5202, 0.725], ["O", 0.88, 0.3008, 0.5991], ["O", 0.2865, 0.614, 0.6291], ["O", 0.6248, 0.1153, 0.4329], ["O", 0.0004, 0.0332, 0.8245], ["O", 0.8823, 0.8651, 0.9943], ["O", 0.5231, 0.6986, 0.9538], ["O", 0.2196, 0.9886, 0.5181], ["O", 0.1909, 0.3528, 0.7809], ["O", 0.4889, 0.2893, 0.5562], ["O", 0.5524, 0.9136, 0.8129], ["O", 0.4639, 0.9934, 0.5441], ["O", 0.0166, 0.0294, 0.467], ["O", 0.729, 0.077, 0.7829], ["O", 0.9857, 0.1444, 0.5423], ["O", 0.33, 0.3932, 0.4355], ["O", 0.679, 0.5249, 0.9754], ["O", 0.0509, 0.2102, 0.9614], ["Ta", 0.3972, 0.9641, 0.5969], ["O", 0.3522, 0.2978, 0.8525], ["O", 0.3064, 0.5819, 0.7868], ["Ta", 0.6587, 0.2604, 0.9186], ["O", 0.6399, 0.1695, 0.9735], ["O", 0.7522, 0.2789, 0.4721], ["O", 0.0174, 0.7688, 0.9472], ["O", 0.6891, 0.4282, 0.9025], ["O", 0.6248, 0.6825, 0.8682], ["Ta", 0.3349, 0.2656, 0.7983], ["Ta", 0.1088, 0.0023, 0.7729], ["O", 0.2776, 0.7965, 0.4645], ["O", 0.6568, 0.9996, 0.7112], ["O", 0.471, 0.1517, 0.7795], ["Ta", 0.0213, 0.5952, 0.5177], ["O", 0.9912, 0.0209, 0.9054], ["O", 0.7971, 0.1042, 0.6372], ["O", 0.4427, 0.9371, 0.7341], ["O", 0.5169, 0.3279, 0.4724], ["O", 0.3421, 0.8793, 0.6487], ["O", 0.2937, 0.2222, 0.9256], ["O", 0.1725, 0.9164, 0.7245], ["O", 0.1304, 0.6249, 0.9916], ["O", 0.139, 0.5122, 0.7128], ["Ta", 0.6271, 0.5841, 0.9224], ["O", 0.4933, 0.3235, 0.9518], ["Ta", 0.2131, 0.6144, 0.8394], ["O", 0.7505, 0.9663, 0.9456], ["O", 0.5045, 0.786, 0.4984], ["O", 0.0842, 0.2356, 0.8783], ["O", 0.3622, 0.6941, 0.7161]]}, "structure_after_r2scan": {"lattice_angstrom": [[10.88, 0.0, 0.0], [0.0, 10.88, 0.0], [0.0, 0.0, 32.129]], "sites_fractional": [["Si", 0.9774, 0.9719, 0.4233], ["Si", 0.2582, 0.2774, 0.4198], ["Si", 0.0181, 0.5268, 0.4187], ["Si", 0.2326, 0.7243, 0.4225], ["Si", 0.5181, 0.0285, 0.4163], ["Si", 0.7289, 0.2231, 0.4238], ["Si", 0.478, 0.4496, 0.4326], ["Si", 0.7718, 0.7683, 0.424], ["Si", 0.1184, 0.3784, 0.3783], ["Si", 0.3726, 0.1364, 0.3786], ["Si", 0.1257, 0.871, 0.3822], ["Si", 0.3818, 0.6107, 0.3848], ["Si", 0.6235, 0.3717, 0.384], ["Si", 0.8761, 0.1211, 0.3829], ["Si", 0.6217, 0.8695, 0.3821], ["Si", 0.8728, 0.6304, 0.3794], ["Si", 0.9954, 0.2471, 0.3386], ["Si", 0.249, 0.0002, 0.3394], ["Si", 0.0016, 0.7517, 0.3375], ["Si", 0.2518, 0.503, 0.3383], ["Si", 0.5027, 0.2548, 0.3374], ["Si", 0.7485, 0.9976, 0.3394], ["Si", 0.4948, 0.7445, 0.3401], ["Si", 0.7467, 0.498, 0.3399], ["Si", 0.125, 0.125, 0.2963], ["Si", 0.375, 0.375, 0.2963], ["Si", 0.125, 0.625, 0.2963], ["Si", 0.375, 0.875, 0.2963], ["Si", 0.625, 0.125, 0.2963], ["Si", 0.875, 0.375, 0.2963], ["Si", 0.625, 0.625, 0.2963], ["Si", 0.875, 0.875, 0.2963], ["Si", 0.0, 0.0, 0.254], ["Si", 0.25, 0.25, 0.254], ["Si", 0.0, 0.5, 0.254], ["Si", 0.25, 0.75, 0.254], ["Si", 0.5, 0.0, 0.254], ["Si", 0.75, 0.25, 0.254], ["Si", 0.5, 0.5, 0.254], ["Si", 0.75, 0.75, 0.254], ["Si", 0.125, 0.375, 0.2116], ["Si", 0.375, 0.125, 0.2116], ["Si", 0.125, 0.875, 0.2116], ["Si", 0.375, 0.625, 0.2116], ["Si", 0.625, 0.375, 0.2116], ["Si", 0.875, 0.125, 0.2116], ["Si", 0.625, 0.875, 0.2116], ["Si", 0.875, 0.625, 0.2116], ["Si", 0.0, 0.25, 0.1693], ["Si", 0.25, 0.0, 0.1693], ["Si", 0.0, 0.75, 0.1693], ["Si", 0.25, 0.5, 0.1693], ["Si", 0.5, 0.25, 0.1693], ["Si", 0.75, 0.0, 0.1693], ["Si", 0.5, 0.75, 0.1693], ["Si", 0.75, 0.5, 0.1693], ["Si", 0.125, 0.125, 0.127], ["Si", 0.375, 0.375, 0.127], ["Si", 0.125, 0.625, 0.127], ["Si", 0.375, 0.875, 0.127], ["Si", 0.625, 0.125, 0.127], ["Si", 0.875, 0.375, 0.127], ["Si", 0.625, 0.625, 0.127], ["Si", 0.875, 0.875, 0.127], ["Si", 0.0003, 0.0012, 0.0839], ["Si", 0.2534, 0.2484, 0.0826], ["Si", 0.0015, 0.5006, 0.0853], ["Si", 0.2542, 0.7445, 0.0857], ["Si", 0.5031, 0.0024, 0.0833], ["Si", 0.7519, 0.2429, 0.0856], ["Si", 0.5001, 0.5002, 0.0852], ["Si", 0.7514, 0.7482, 0.0834], ["Si", 0.1236, 0.3752, 0.0423], ["Si", 0.387, 0.1325, 0.0381], ["Si", 0.1304, 0.8718, 0.0454], ["Si", 0.3768, 0.6202, 0.0412], ["Si", 0.6272, 0.3721, 0.0467], ["Si", 0.8735, 0.1238, 0.0398], ["Si", 0.6242, 0.8726, 0.0406], ["Si", 0.8865, 0.63, 0.0414], ["Si", 0.9774, 0.2744, 0.0007], ["Si", 0.28, 0.9712, 0.0066], ["Si", 0.0261, 0.7444, 0.9986], ["Si", 0.2237, 0.5223, 0.0009], ["Si", 0.5257, 0.2575, 0.9949], ["Si", 0.7729, 0.9722, 0.9994], ["Si", 0.479, 0.7653, 0.9995], ["Si", 0.7755, 0.4753, 0.0086], ["Ta", 0.9434, 0.4552, 0.6077], ["Ta", 0.7148, 0.9485, 0.6519], ["Ta", 0.8662, 0.8436, 0.9297], ["O", 0.2371, 0.1241, 0.785], ["O", 0.1393, 0.8657, 0.804], ["Ta", 0.3813, 0.8918, 0.5001], ["O", 0.8792, 0.2474, 0.815], ["O", 0.2071, 0.0245, 0.9662], ["Ta", 0.5795, 0.0251, 0.7585], ["O", 0.9107, 0.8437, 0.8715], ["O", 0.7128, 0.7182, 0.5537], ["O", 0.9282, 0.6329, 0.603], ["O", 0.4366, 0.9906, 0.4575], ["O", 0.7991, 0.8111, 0.6353], ["O", 0.5588, 0.6284, 0.7879], ["O", 0.1381, 0.7344, 0.8688], ["O", 0.9145, 0.536, 0.7361], ["O", 0.4863, 0.6021, 0.5538], ["O", 0.2104, 0.6039, 0.5251], ["O", 0.8734, 0.8714, 0.4386], ["O", 0.3767, 0.8706, 0.9878], ["O", 0.1197, 0.6288, 0.4416], ["O", 0.351, 0.1037, 0.6055], ["O", 0.87, 0.9449, 0.5697], ["O", 0.2677, 0.4669, 0.9552], ["O", 0.7184, 0.1679, 0.5444], ["O", 0.2036, 0.9992, 0.8822], ["O", 0.2281, 0.2325, 0.5447], ["O", 0.5754, 0.2001, 0.8787], ["O", 0.7285, 0.6953, 0.4665], ["O", 0.7663, 0.3078, 0.7262], ["Ta", 0.8534, 0.1294, 0.5745], ["Ta", 0.5315, 0.7474, 0.826], ["O", 0.6826, 0.4699, 0.5242], ["O", 0.3683, 0.7329, 0.8389], ["O", 0.3973, 0.5058, 0.6887], ["Ta", 0.3268, 0.6256, 0.5687], ["Ta", 0.1334, 0.1192, 0.505], ["O", 0.9614, 0.7202, 0.5269], ["Ta", 0.0876, 0.4647, 0.7524], ["O", 0.8207, 0.467, 0.652], ["Ta", 0.8555, 0.7705, 0.5756], ["O", 0.8222, 0.2208, 0.9022], ["O", 0.3178, 0.31, 0.6428], ["O", 0.2435, 0.5009, 0.8692], ["Nb", 0.7804, 0.4725, 0.7085], ["O", 0.3077, 0.4498, 0.5851], ["Nb", 0.4507, 0.5511, 0.7438], ["O", 0.0834, 0.5749, 0.7988], ["O", 0.7758, 0.7029, 0.9294], ["O", 0.3368, 0.8078, 0.5633], ["Nb", 0.3403, 0.8744, 0.7015], ["O", 0.9991, 0.4726, 0.5487], ["O", 0.453, 0.3881, 0.7643], ["Ta", 0.6367, 0.3112, 0.5122], ["Ta", 0.8722, 0.2037, 0.7596], ["Ta", 0.941, 0.1649, 0.8655], ["O", 0.0025, 0.3157, 0.7441], ["Ta", 0.1584, 0.1294, 0.924], ["O", 0.1957, 0.2161, 0.4614], ["Ta", 0.2649, 0.4736, 0.652], ["O", 0.5152, 0.5564, 0.4668], ["O", 0.9766, 0.0714, 0.7424], ["O", 0.8707, 0.3752, 0.9863], ["O", 0.5664, 0.9388, 0.6228], ["O", 0.4682, 0.5264, 0.9024], ["Ta", 0.6109, 0.638, 0.5065], ["Ta", 0.0769, 0.8986, 0.8612], ["Ta", 0.352, 0.4038, 0.9092], ["O", 0.0903, 0.4341, 0.6322], ["O", 0.9656, 0.4874, 0.4654], ["Ta", 0.3482, 0.2727, 0.5824], ["O", 0.6325, 0.5451, 0.7179], ["O", 0.8874, 0.2918, 0.5957], ["O", 0.2805, 0.6356, 0.6261], ["O", 0.6296, 0.1129, 0.4345], ["O", 0.0074, 0.0376, 0.8234], ["O", 0.8842, 0.8673, 0.9949], ["O", 0.5269, 0.7084, 0.9556], ["O", 0.2332, 0.9898, 0.5188], ["O", 0.213, 0.3648, 0.7777], ["O", 0.5, 0.2849, 0.5566], ["O", 0.5688, 0.9001, 0.7978], ["O", 0.4729, 0.99, 0.5428], ["O", 0.0355, 0.0292, 0.4661], ["O", 0.7303, 0.0993, 0.7691], ["O", 0.9947, 0.1417, 0.5407], ["O", 0.3369, 0.395, 0.4365], ["O", 0.6794, 0.5292, 0.9746], ["O", 0.0476, 0.2188, 0.96], ["Ta", 0.4126, 0.9501, 0.5951], ["O", 0.3708, 0.3152, 0.8482], ["O", 0.315, 0.5885, 0.7771], ["Ta", 0.6587, 0.2726, 0.9174], ["O", 0.6397, 0.1845, 0.9719], ["O", 0.7626, 0.2746, 0.4707], ["O", 0.0208, 0.7793, 0.9474], ["O", 0.6841, 0.4409, 0.9006], ["O", 0.6235, 0.7058, 0.8706], ["Ta", 0.3532, 0.2716, 0.7949], ["Ta", 0.1187, 0.0107, 0.7721], ["O", 0.2808, 0.788, 0.4659], ["O", 0.6777, 0.9568, 0.7077], ["O", 0.4829, 0.1483, 0.7807], ["Ta", 0.0439, 0.582, 0.5082], ["O", 0.9898, 0.0309, 0.9039], ["O", 0.7975, 0.0862, 0.6327], ["O", 0.4475, 0.9979, 0.7168], ["O", 0.525, 0.3317, 0.4709], ["O", 0.327, 0.8767, 0.6444], ["O", 0.2895, 0.2352, 0.9211], ["O", 0.1884, 0.9225, 0.7254], ["O", 0.1277, 0.6304, 0.9912], ["O", 0.1638, 0.5041, 0.7027], ["Ta", 0.6278, 0.5971, 0.923], ["O", 0.4872, 0.3356, 0.9511], ["Ta", 0.2197, 0.6263, 0.833], ["O", 0.7517, 0.9709, 0.9477], ["O", 0.515, 0.7825, 0.5004], ["O", 0.0811, 0.2444, 0.876], ["O", 0.412, 0.7362, 0.7205]]}, "definitions": "The barrier for holes is the channel's valence edge less the insulator's, and that for electrons is the insulator's conduction edge less the channel's. By our own rule, the glass's valence edge passes over one filled level for every 20 anions, which in oxides usually puts it 0.2 to 0.7 eV under the highest, and with nitrogen can put it further. Its conduction edge passes over up to as many empty levels that are spread over fewer than ten atoms.", "run_times": ["r²SCAN and HSE06 on the channel's crystal in our DFT code (8 atoms): 26 s on 16 vCPUs (Intel Xeon).", "melt, quench and vibrations of the glass with PET-MAD, 6 runs (98 atoms): 965 to 2,458 s each on 4 vCPUs (AMD EPYC, Intel Xeon).", "r²SCAN relaxation of the glass in our DFT code, 6 runs (98 atoms): 195 to 579 s each on 16 vCPUs (AMD EPYC, Intel Xeon).", "levels of the glass in our DFT code, once with HSE06 and twice with dielectric-dependent PBE0, 6 runs (98 atoms): 255 to 442 s each on 16 vCPUs (AMD EPYC, Intel Xeon).", "melt and quench of the insulator on the channel with PET-MAD, 10 runs (209 atoms): 498 to 1,234 s each on 16 vCPUs (AMD EPYC, Intel Xeon).", "r²SCAN relaxation of the stack in our DFT code, 10 runs (209 atoms): 103 to 604 s each on 16 vCPUs (AMD EPYC, Intel Xeon)."]}